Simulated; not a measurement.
{"material": "amorphous B₅₃Mg₂₇Zr₂₀ oxide", "family": "silicate glasses and oxynitrides", "design": {"base": "B", "second": "Zr", "second_percent": 20, "third": "Mg", "third_percent": 27, "fourth": null, "fourth_percent": 0, "nitrogen": 0}, "nominal_atomic_percent": {"B": 21.5, "Mg": 10.95, "O": 59.43, "Zr": 8.11}, "method": "The learned potential PET-MAD-S 1.6 cooled 6 melts of about 101 atoms (starting temperature 2900 to 4000 K) at 80 to 110 K/ps, with its pressure corrected to DFT's, to 45% of their starting temperature, and then to 300 K in a few ps. r²SCAN+rVV10 then relaxed each glass's atoms and volume at 0 K. Springs kept the hot anions from pairing. So fast a quench leaves more disorder than a real glass has, and the composition may really crystallise or unmix. VASP then calculated the cells in r²SCAN+rVV10 at one k-point, without spin. A cell counts as relaxed if no force is over 0.15 eV/Å. A learned potential proposes how the ions follow a strain or a field, and directions in which it slides are pinned. That can leave one cell's modulus a fifth too high. The moduli are Voigt's averages, an upper bound. Neighbours are counted within 1.32 times the cation's usual distance to its three nearest anions, and their means are over the cations. The mean bond length averages each kind of bond's median. The formation energy is from the elements' crystals and molecules, whose runs had their own cutoff and k-meshes, with no correction. The electrons' responses are plain r²SCAN's. The spectrum is of independent electrons on a finer mesh, with the empty bands raised by HSE06's shift. Tauc's line is fitted where α is 30,000 to 200,000 per cm, and no gap is given where it ends well below the cells' lowest transitions. The index is at 633 nm, from ε∞ in a finite field, with that spectrum's dispersion.", "check_against_measurements": {"summary": "Against measurements on dense films and bulk glasses of oxides and oxynitrides, this method's mean error, and its root-mean-square error in a change, were: density 1% low and 5% (45 cases); Young's modulus 18% low and 21% (29 cases); index 1% high and 3% (34 cases); dielectric constant κ 3% low and 37% (76 cases); Tauc gap 13% low and 23% (31 cases, and 1 with no value). Over amorphous materials of all sorts, they were 1% high and 2% for 50 bond lengths, and 1% high and 13% for 53 coordination numbers. No formation energy or thermal conductivity was compared.", "properties": {"density": {"bar": "met", "least_change_taken_as_resolved": "12%"}, "Young's modulus": {"bar": "missed, with an error in a change of 21% (23% among films), against a bar of 11% and 64% for predicting no change", "least_change_taken_as_resolved": "26%"}, "refractive index": {"bar": "missed, with an error in a change of 4.1% among films, against a bar of 3.5% and 19% for predicting no change", "least_change_taken_as_resolved": "7%"}, "dielectric constant κ": {"bar": "missed, with an error in a change of 37% (45% among films), against a bar of 15% and 90% for predicting no change", "least_change_taken_as_resolved": "57%"}, "Tauc gap": {"bar": "missed, with an error in a change of 23%, against a bar of 9% and 39% for predicting no change", "least_change_taken_as_resolved": "26%"}, "mean bond length": {"bar": "missed, with an error in a change of 2.7% among films, against a bar of 2% and 22% for predicting no change", "least_change_taken_as_resolved": "4%"}, "mean coordination number": {"bar": "missed, with an error in a change of 13% (15% among films), against a bar of 10% and 69% for predicting no change", "least_change_taken_as_resolved": "17%"}}}, "density_g_per_cm3": {"mean": 3.219, "standard_error": 0.032, "cells": 6}, "youngs_modulus_gpa": {"mean": 89.2, "standard_error": 6.59, "cells": 4}, "refractive_index": {"mean": 1.727, "standard_error": 0.009, "cells": 4}, "static_dielectric_constant": {"mean": 8.845, "standard_error": 0.292, "cells": 4}, "tauc_gap_ev": {"mean": 5.73, "standard_error": 0.059, "cells": 4}, "mean_coordination": {"mean": 4.31, "standard_error": 0.04, "cells": 6}, "mean_bond_length_angstrom": {"mean": 1.819, "standard_error": 0.004, "cells": 6}, "formation_energy_ev_per_atom": {"mean": -2.908, "standard_error": 0.004, "cells": 6}, "reuss_lower_bound_on_youngs_modulus_gpa": 71.239, "neighbours": {"B": {"O": {"number": 3.077, "median_distance_angstrom": 1.378}}, "Mg": {"O": {"number": 5.197, "median_distance_angstrom": 2.048}}, "O": {"B": {"number": 1.114, "median_distance_angstrom": 1.378}, "Mg": {"number": 0.955, "median_distance_angstrom": 2.048}, "Zr": {"number": 0.872, "median_distance_angstrom": 2.132}}, "Zr": {"O": {"number": 6.388, "median_distance_angstrom": 2.132}}}, "spectrum": {"note": "Near and below the gap it includes the defect states that so fast a quench leaves.", "photon_energy_ev": [4.7, 5.2, 5.7, 6.2, 6.7, 7.2, 7.7, 8.2, 8.7], "epsilon_2": [0.0, 0.0, 0.023, 0.199, 0.724, 1.483, 1.939, 2.115, 2.285]}, "notes_on_the_results": {"remarks": ["Cell 4 gave no elastic constants. They came out unstable, which this method's noise can cause.", "Cell 6 gave no elastic constants. They came out unstable, which this method's noise can cause.", "HSE06's highest filled and lowest empty levels at Γ, which may be a defect's, lie 5.46, 5.50, 5.50, 5.37 eV apart in the cells. It puts the six levels on each side of the gap 1.25 eV further apart, on average, than r²SCAN does.", "Tauc's line is fitted to the cells' mean r²SCAN spectrum of independent electrons, raised by that much, where α is 30,000 to 200,000 cm⁻¹. α first reaches 10,000 cm⁻¹ at 5.95 eV and 100,000 cm⁻¹ at 6.65 eV.", "The cells' own indices are 1.753, 1.720, 1.720, 1.714, and those cells' mean density is 3.224 g/cm³."]}, "run_times": ["melt and quench on the learned potential PET-MAD-S 1.6 (with VASP's single points, to correct its pressure), 6 runs (96 to 104 atoms): 5,389 to 5,740 s each on 4 vCPUs (AMD EPYC).", "r²SCAN+rVV10 relaxation in VASP, 6 runs (96 to 104 atoms): 192 to 719 s each on 16 vCPUs (AMD EPYC, Intel Xeon).", "r²SCAN response to a field in VASP, 4 runs (96 to 101 atoms): 526 to 4,315 s each on 16 vCPUs (AMD EPYC, Intel Xeon).", "r²SCAN+rVV10 force constants in VASP, 4 runs (96 to 101 atoms): 432 to 526 s each on 16 vCPUs (AMD EPYC, Intel Xeon).", "r²SCAN+rVV10 elastic constants in VASP, 4 runs (96 to 101 atoms): 574 to 4,139 s each on 16 vCPUs (AMD EPYC, Intel Xeon).", "HSE06 levels in VASP, 4 runs (96 to 101 atoms): 116 to 150 s each on 16 vCPUs (AMD EPYC, Intel Xeon).", "r²SCAN optical spectrum in VASP, 4 runs (96 to 101 atoms): 389 to 494 s each on 16 vCPUs (AMD EPYC, Intel Xeon).", "r²SCAN+rVV10 elastic constants in VASP, with no result, 2 runs: 940 to 1,005 s each on 16 vCPUs (AMD EPYC)."]}